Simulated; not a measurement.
{"material": "Pb(111) on YTaO₄(010) (M′-fergusonite structure)", "family": "metal films on oxides and halides", "design": {"metal": "Pb(111)", "substrate": "YTaO4(010)"}, "interface": "Pb(111) on YTaO₄(010) (M′-fergusonite structure)", "metal_structure": "fcc", "model": "A clean film on a clean face, at 0 K. It is strained to a common cell with at least six of its atoms to a layer, and never to a smaller one or a multiple of that, even where the two lattices match, so it usually meets the face at many different sites. The work of adhesion is the work to part them, or twice the metal's surface energy if that is less. The contact angle follows from it by the Young–Dupré equation.", "method": "r²SCAN+rVV10 with PAW at 450 eV, in the DFT code. The learned potential PET-MAD searched for the face's reconstruction and the film's placing, and DFT relaxed the lowest that it found, with the ceramic's lower half held and the film's outer layers rigid. There is no dipole correction. Each material's crystal and surface energy, and an insulator's band edges, were calculated once beforehand, and aren't among this design's timed runs.", "check_against_measurements": {"summary": "The work of adhesion was compared with published wetting, mostly read at second hand (Harding 1970, Ogino 1973, Li 1992, Gladkikh 2015, and others). Nearly all is of liquid drops, whose works were divided by 0.78, the median ratio of the liquids' measured tensions to the calculated surface energies. On 46 pairs, changes were 0.73 J/m² off, against 0.84 for predicting none, but changes of substrate alone were no better than predicting none, and Fe, Co and Ni on silica came out about 1 J/m² too low. So the least change is supported only for a change of metal. A single contact angle, fitted to all pairs, does better, at 0.60. Pairs that reacted in the laboratory were left out, though some are allowed here, such as Ti on MgO. The angle was not scored, and the height and the barrier are unchecked. Three pairs that were found later, on Y₂O₃ and BaTiO₃, were missed by 0.4 to 0.6 J/m², and leave those figures nearly as they are. Only 16 of the listed crystals were compared, so the rest are unchecked, as are films of Sb, Bi and compounds.", "properties": {"work of adhesion": {"bar": "missed, with an error in a change of 0.73 J/m² where at most 0.45 was allowed, and 73% of signs right where 80% were needed", "least_change_taken_as_resolved": "0.8 J/m²"}}, "failed": {"a work of adhesion's change between two substrates": "an error in a change of 0.68 J/m², against a bar of 0.45 and 0.60 for predicting no change"}}, "known_limit": "The work to part is the strained film's, while the metal's surface energy is the unstrained one. The contact angle, the cap on the work of adhesion and any interface energy therefore mix the two, and may be biased where the strain changes the film's area by over 5%, as it does in this cell. The size of that bias wasn't calculated.", "warnings": ["There is no Hubbard U, and no spin unless the metal is a magnet, so electrons that pass to the oxide's cations are poorly described."], "work_of_adhesion_J_per_m2": 0.37, "work_to_part_J_per_m2": 0.37, "work_to_part_before_sides_relax_J_per_m2": 0.37, "work_to_part_by_PET_MAD_J_per_m2": 0.26, "given_back_as_sides_relax_J_per_m2": {"film": 0.0, "ceramic": 0.01}, "contact_angle_degrees": 102, "metal_surface_energy_J_per_m2": 0.47, "ceramic_surface_energy_mean_of_both_faces_J_per_m2": 1.03, "first_layer_above_highest_ceramic_atom_angstrom": 2.94, "first_layer_to_nearest_ceramic_atom": {"Pb–O": {"least_angstrom": 3.05, "mean_angstrom": 3.3, "film_atoms": 8, "film_atoms_near_the_least": 5, "near_means_within_angstrom": 0.35}, "Pb–Y": {"least_angstrom": 3.9, "mean_angstrom": 4.34, "film_atoms": 8, "film_atoms_near_the_least": 3, "near_means_within_angstrom": 0.35}, "Pb–Ta": {"least_angstrom": 4.13, "mean_angstrom": 4.56, "film_atoms": 8, "film_atoms_near_the_least": 3, "near_means_within_angstrom": 0.35}}, "in_the_top_angstrom_of_a_cell_of_the_bare_face": "2 O and 1 Y", "area_angstrom2": 80.5, "film_principal_strains": [-0.0033, -0.0501], "angle_as_laid_between_film_shortest_in_plane_bond_and_face_shortest_repeat_degrees": 11.4, "k_mesh": [4, 2, 1], "electron_barrier_with_HSE06_edges_eV": 1.03, "ceramic_HSE06_gap_on_its_mesh_eV": 5.75, "barrier_range_over_the_middle_atoms_eV": 0.2, "barrier_definition": "The bulk's HSE06 conduction edge, lined up on the electrostatic potential at the slab's middle atoms, less the slab's r²SCAN+rVV10 Fermi level. The range is the span of those atoms' line-ups. That span is between single sites of a thin, relaxed slab, and isn't the mean's error. In 173 test designs the innermost atoms alone moved the mean by at most about 0.25 eV.", "bulk_HSE06_and_r2SCAN_edges_seconds_on_16_CPUs": 59, "crystals": ["YTaO₄ is indexed in P2/c, with a = 5.103 Å, b = 5.430 Å, c = 5.291 Å, β = 96.4°, as DFT relaxed it. It started from the Crystallography Open Database's entry 1535553, which PET-MAD relaxed first."], "structure_relaxed_by_PET_MAD": {"cell_angstrom": [[-4.72, -5.071, 0.0], [6.434, -10.141, 0.0], [0.0, 0.0, 32.827]], "elements": ["O", "O", "O", "O", "O", "O", "Y", "Y", "Y", "Ta", "Ta", "Ta", "O", "O", "O", "O", "O", "O", "O", "O", "O", "O", "O", "O", "Ta", "Ta", "Ta", "Y", "Y", "Y", "O", "O", "O", "O", "O", "O", "O", "O", "O", "O", "O", "O", "Y", "Y", "Y", "Ta", "Ta", "Ta", "O", "O", "O", "O", "O", "O", "O", "O", "O", "O", "O", "O", "Ta", "Ta", "Ta", "Y", "Y", "Y", "O", "O", "O", "O", "O", "O", "Pb", "Pb", "Pb", "Pb", "Pb", "Pb", "Pb", "Pb", "Pb", "Pb", "Pb", "Pb", "Pb", "Pb", "Pb", "Pb", "Pb", "Pb", "Pb", "Pb", "Pb", "Pb", "Pb", "Pb", "Pb", "Pb", "Pb", "Pb", "Pb", "Pb", "Pb", "Pb"], "positions_angstrom": [[-1.434, -8.698, 5.5], [-2.006, -3.627, 5.5], [3.857, -8.698, 5.5], [0.503, -6.514, 5.5], [-0.068, -1.444, 5.5], [1.075, -11.585, 5.5], [1.894, -5.071, 6.436], [-3.397, -5.071, 6.436], [2.466, -10.142, 6.436], [-0.466, -7.606, 6.614], [-1.037, -2.536, 6.614], [4.826, -7.606, 6.614], [0.927, -8.824, 7.355], [0.355, -3.753, 7.355], [1.498, -13.894, 7.355], [-1.858, -6.388, 7.354], [4.005, -11.459, 7.354], [3.434, -6.388, 7.354], [0.199, -1.368, 8.155], [1.342, -11.51, 8.155], [0.771, -6.439, 8.155], [-1.702, -8.773, 8.156], [-2.273, -3.702, 8.156], [3.59, -8.773, 8.156], [1.609, -2.535, 8.85], [2.752, -12.676, 8.85], [2.18, -7.606, 8.85], [-0.18, -10.141, 9.198], [-0.751, -5.071, 9.198], [5.112, -10.141, 9.198], [-2.448, -6.348, 10.042], [3.414, -11.418, 10.042], [2.843, -6.348, 10.042], [0.946, -3.794, 10.042], [2.089, -13.935, 10.042], [1.518, -8.864, 10.042], [-1.144, -8.868, 11.004], [-1.714, -3.799, 11.009], [4.152, -8.871, 11.001], [0.21, -6.343, 11.003], [-0.359, -1.276, 11.008], [0.783, -11.416, 11.001], [1.894, -5.071, 11.772], [-3.395, -5.073, 11.775], [2.468, -10.144, 11.77], [-0.465, -7.605, 12.164], [-1.033, -2.538, 12.169], [4.829, -7.609, 12.162], [0.947, -8.77, 12.878], [0.376, -3.7, 12.89], [1.52, -13.841, 12.887], [-1.875, -6.443, 12.89], [3.99, -11.516, 12.888], [3.418, -6.445, 12.884], [0.231, -1.315, 13.699], [1.375, -11.453, 13.684], [0.8, -6.386, 13.69], [-1.723, -8.828, 13.694], [-2.298, -3.757, 13.704], [3.564, -8.833, 13.684], [1.617, -2.534, 14.406], [2.756, -12.67, 14.402], [2.179, -7.615, 14.391], [-0.179, -10.149, 14.567], [-0.745, -5.07, 14.582], [5.116, -10.138, 14.573], [-2.136, -6.527, 15.56], [3.711, -11.58, 15.555], [3.147, -6.539, 15.555], [0.67, -3.636, 15.561], [1.772, -13.74, 15.559], [1.223, -8.702, 15.545], [-5.517, -11.748, 18.468], [-3.182, -9.211, 18.408], [-4.473, -14.892, 18.544], [-2.095, -12.338, 18.407], [1.243, -13.042, 18.386], [-1.138, -15.563, 18.445], [-4.194, -6.059, 18.447], [-6.55, -8.596, 18.453], [-7.053, -10.478, 21.278], [-4.704, -7.949, 21.274], [-1.334, -8.587, 21.348], [-3.674, -11.122, 21.311], [-0.292, -11.748, 21.299], [-2.649, -14.272, 21.324], [0.721, -14.92, 21.284], [-1.65, -17.452, 21.323], [-4.129, -4.18, 24.467], [-6.489, -6.715, 24.467], [-3.111, -7.349, 24.467], [-5.471, -9.884, 24.467], [-2.092, -10.518, 24.467], [-4.452, -13.054, 24.467], [-1.074, -13.688, 24.467], [-3.433, -16.223, 24.467], [-5.918, -11.786, 27.327], [-3.558, -9.251, 27.327], [-4.899, -14.955, 27.327], [-2.539, -12.42, 27.327], [0.839, -13.054, 27.327], [-1.521, -15.589, 27.327], [-4.576, -6.082, 27.327], [-6.936, -8.617, 27.327]]}, "structure_relaxed_by_DFT": {"cell_angstrom": [[-4.72, -5.071, 0.0], [6.434, -10.141, 0.0], [0.0, 0.0, 32.827]], "elements": ["O", "O", "O", "O", "O", "O", "Y", "Y", "Y", "Ta", "Ta", "Ta", "O", "O", "O", "O", "O", "O", "O", "O", "O", "O", "O", "O", "Ta", "Ta", "Ta", "Y", "Y", "Y", "O", "O", "O", "O", "O", "O", "O", "O", "O", "O", "O", "O", "Y", "Y", "Y", "Ta", "Ta", "Ta", "O", "O", "O", "O", "O", "O", "O", "O", "O", "O", "O", "O", "Ta", "Ta", "Ta", "Y", "Y", "Y", "O", "O", "O", "O", "O", "O", "Pb", "Pb", "Pb", "Pb", "Pb", "Pb", "Pb", "Pb", "Pb", "Pb", "Pb", "Pb", "Pb", "Pb", "Pb", "Pb", "Pb", "Pb", "Pb", "Pb", "Pb", "Pb", "Pb", "Pb", "Pb", "Pb", "Pb", "Pb", "Pb", "Pb", "Pb", "Pb"], "positions_angstrom": [[-1.434, -8.698, 5.5], [-2.006, -3.627, 5.5], [3.857, -8.698, 5.5], [0.503, -6.514, 5.5], [-0.068, -1.444, 5.5], [1.075, -11.585, 5.5], [1.894, -5.071, 6.436], [-3.397, -5.071, 6.436], [2.466, -10.142, 6.436], [-0.466, -7.606, 6.614], [-1.037, -2.536, 6.614], [4.826, -7.606, 6.614], [0.927, -8.824, 7.355], [0.355, -3.753, 7.355], [1.498, -13.894, 7.355], [-1.858, -6.388, 7.354], [4.005, -11.459, 7.354], [3.434, -6.388, 7.354], [0.199, -1.368, 8.155], [1.342, -11.51, 8.155], [0.771, -6.439, 8.155], [-1.702, -8.773, 8.156], [-2.273, -3.702, 8.156], [3.59, -8.773, 8.156], [1.609, -2.535, 8.85], [2.752, -12.676, 8.85], [2.18, -7.606, 8.85], [-0.18, -10.141, 9.198], [-0.751, -5.071, 9.198], [5.112, -10.141, 9.198], [-2.448, -6.348, 10.042], [3.414, -11.418, 10.042], [2.843, -6.348, 10.042], [0.946, -3.794, 10.042], [2.089, -13.935, 10.042], [1.518, -8.864, 10.042], [-1.144, -8.866, 10.973], [-1.714, -3.796, 10.976], [4.15, -8.866, 10.971], [0.211, -6.344, 10.972], [-0.359, -1.275, 10.975], [0.784, -11.416, 10.97], [1.894, -5.07, 11.799], [-3.396, -5.07, 11.799], [2.466, -10.14, 11.797], [-0.465, -7.606, 12.158], [-1.036, -2.535, 12.16], [4.826, -7.605, 12.157], [0.958, -8.765, 12.837], [0.386, -3.695, 12.845], [1.531, -13.835, 12.841], [-1.89, -6.445, 12.842], [3.975, -11.516, 12.841], [3.405, -6.443, 12.839], [0.201, -1.318, 13.661], [1.343, -11.456, 13.651], [0.771, -6.387, 13.654], [-1.698, -8.821, 13.657], [-2.275, -3.75, 13.662], [3.59, -8.823, 13.649], [1.615, -2.533, 14.367], [2.749, -12.672, 14.364], [2.181, -7.606, 14.36], [-0.179, -10.142, 14.618], [-0.748, -5.066, 14.615], [5.112, -10.139, 14.61], [-2.155, -6.516, 15.502], [3.688, -11.572, 15.499], [3.125, -6.519, 15.501], [0.682, -3.637, 15.506], [1.785, -13.748, 15.502], [1.24, -8.696, 15.496], [-5.664, -11.762, 18.448], [-3.325, -9.224, 18.424], [-4.67, -14.926, 18.498], [-2.298, -12.389, 18.475], [1.077, -13.021, 18.427], [-1.29, -15.562, 18.428], [-4.349, -6.061, 18.427], [-6.721, -8.594, 18.438], [-7.134, -10.474, 21.196], [-4.778, -7.937, 21.2], [-1.406, -8.583, 21.252], [-3.768, -11.109, 21.27], [-0.383, -11.756, 21.243], [-2.73, -14.276, 21.248], [0.633, -14.92, 21.205], [-1.726, -17.453, 21.248], [-4.008, -4.182, 24.254], [-6.368, -6.717, 24.254], [-2.99, -7.351, 24.254], [-5.35, -9.886, 24.254], [-1.971, -10.52, 24.254], [-4.331, -13.055, 24.254], [-0.953, -13.689, 24.254], [-3.312, -16.224, 24.254], [-5.797, -11.788, 27.114], [-3.437, -9.252, 27.114], [-4.778, -14.957, 27.114], [-2.418, -12.421, 27.114], [0.96, -13.055, 27.114], [-1.4, -15.59, 27.114], [-4.456, -6.083, 27.114], [-6.816, -8.618, 27.114]]}, "run_times": ["search of a film's placings with PET-MAD (104 atoms): 58 s on 16 vCPUs (AMD EPYC).", "r²SCAN+rVV10 relaxation of a slab, 5 runs (32 to 104 atoms): 25 to 269 s each on 16 vCPUs (AMD EPYC).", "r²SCAN+rVV10 levels of a slab (104 atoms): 80 s on 16 vCPUs (AMD EPYC)."]}